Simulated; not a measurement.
{"formula": "K2LiAlF6", "space_group": "Fm-3m", "property": "Bader charges", "method": {"name": "r²SCAN, with Bader's analysis of the density", "program": "our DFT code", "known_error": "In our tests on over 100 crystals, our DFT code's and VASP's mean charges of an element differed by 0.01 e in the median, and by about 0.3 e at most, in perchlorates, where our DFT code's match a calculation with all the electrons."}, "notes": ["A Bader charge is not an oxidation state: in a salt it's usually smaller, and in an alloy it also counts how the atoms share the space.", "Our own script averages the atoms' charges, and gives any maximum of the density on a bond between two like atoms of a non-metal or metalloid to those atoms.", "The remaining notes are on the crystal's structure and ground state.", "The gap of a halide in r²SCAN is typically 25 to 35% too narrow, by our tests."], "values": {"mean_charges_e": {"K": 0.89, "Li": 0.93, "Al": 2.63, "F": -0.89}, "mean_basin_volumes_Å3": {"K": 16.4, "Li": 3.2, "Al": 3.0, "F": 13.4}}, "structure": {"cell": {"a": 7.816}, "sites": [["K", "8c", 0.25, 0.25, 0.25], ["Li", "4a", 0, 0, 0], ["Al", "4b", 0.5, 0.5, 0.5], ["F", "24e", 0.2671, 0, 0]], "relaxed_in": "r²SCAN", "starting_structure": "a measured one from the Crystallography Open Database"}, "ground_state": {"method": "r²SCAN", "program": "our DFT code", "energy_above_hull_meV_per_atom": 0, "magnetic_order": "none"}, "run_times": {"this_property": ["Our DFT code, r²SCAN single point with Bader charges (10 atoms, 7×7×7 k-mesh): 5 s on 4 vCPUs (AMD EPYC)."]}}